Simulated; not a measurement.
{"material": "amorphous Ge₂₂Sb₂₂Se₅₆", "family": "selector and phase-change alloys", "design": {"base": "Se", "second": "Sb", "second_percent": 22, "third": "Ge", "third_percent": 22, "fourth": null, "fourth_percent": 0}, "nominal_atomic_percent": {"Ge": 22.0, "Sb": 22.0, "Se": 56.0}, "method": "A learned potential (a NEP) cooled 6 melts of about 100 atoms (starting temperature 1200 K) at 0.7 K/ps, under 0.3 GPa, and another, PET-MAD, annealed them. r²SCAN+rVV10 then relaxed each glass's atoms and volume at 0 K. The melts were cooled under a load, which was chosen to bring six trial glasses near their measured densities. So fast a quench leaves more disorder than a real glass has, and the composition may really crystallise or unmix. VASP then calculated the cells in r²SCAN+rVV10 at one k-point, without spin. A learned potential proposes how the ions follow a strain or a field, and directions in which it slides are pinned. That can leave one cell's modulus a fifth too high. The moduli are Voigt's averages, an upper bound. Neighbours are counted within 0.4 Å of the sum of their covalent radii but not across four-membered rings, and their means are over the atoms. The mean bond length averages each kind of bond's median. The formation energy is from the elements' crystals and molecules, with no correction. The electrons' responses are plain r²SCAN's. The spectrum is of independent electrons on a finer mesh, with the empty bands raised by HSE06's shift. Tauc's line is fitted where α is 100,000 to 400,000 per cm. The index is at 1550 nm, from that spectrum alone. The index leaves out the defects' absorption, below the Tauc gap or under 0.25 eV in r²SCAN. A nearly gapless cell's index can be a fifth from the others'.", "check_against_measurements": {"summary": "Against measurements on chalcogenide films and glasses, this method's mean error, and its root-mean-square error in a change, were: density 3% low and 4% (32 cases, and 1 with no value); Young's modulus 14% low and 20% (32 cases); index 7% high and 11% (18 cases); dielectric constant κ 4% high and 24% (8 cases, and 2 with no value); Tauc gap 22% low and 29% (27 cases). Over amorphous materials of all sorts, they were 1% high and 2% for 50 bond lengths, and 1% high and 13% for 53 coordination numbers. Between like materials the Tauc gap did no better than predicting no change. There were too few cases to judge dielectric constant κ. No formation energy or thermal conductivity was compared.", "properties": {"density": {"bar": "met", "least_change_taken_as_resolved": "10%"}, "Young's modulus": {"bar": "missed, with an error in a change of 20%, against a bar of 13% and 44% for predicting no change", "least_change_taken_as_resolved": "22%"}, "refractive index": {"bar": "missed, with an error in a change of 11%, against a bar of 3.5% and 22% for predicting no change", "least_change_taken_as_resolved": "13%"}, "mean bond length": {"bar": "missed, with an error in a change of 2.7% among films, against a bar of 2% and 22% for predicting no change", "least_change_taken_as_resolved": "4%"}, "mean coordination number": {"bar": "missed, with an error in a change of 13% (15% among films), against a bar of 10% and 69% for predicting no change", "least_change_taken_as_resolved": "17%"}}, "failed": {"Tauc gap, between like materials": "an error in a change of 29%, against a bar of 9% and 24% for predicting no change"}}, "remarks": ["Tauc's line is fitted to the cells' mean r²SCAN spectrum of independent electrons, raised by that much, where α is 100,000 to 400,000 cm⁻¹."], "density_g_per_cm3": {"mean": 4.883, "standard_error": 0.024, "cells": 6}, "youngs_modulus_gpa": {"mean": 20.356, "standard_error": 0.716, "cells": 6}, "refractive_index": {"mean": 3.232, "standard_error": 0.059, "cells": 4}, "static_dielectric_constant": {"mean": 17.542, "standard_error": 0.728, "cells": 3}, "tauc_gap_ev": {"mean": 1.184, "standard_error": 0.017, "cells": 4}, "mean_coordination": {"mean": 2.703, "standard_error": 0.014, "cells": 6}, "mean_bond_length_angstrom": {"mean": 2.537, "standard_error": 0.004, "cells": 6}, "formation_energy_ev_per_atom": {"mean": -0.159, "standard_error": 0.003, "cells": 6}, "neighbours": {"Ge": {"Ge": {"number": 0.333, "median_distance_angstrom": 2.517}, "Sb": {"number": 0.288, "median_distance_angstrom": 2.735}, "Se": {"number": 3.068, "median_distance_angstrom": 2.405}}, "Sb": {"Ge": {"number": 0.288, "median_distance_angstrom": 2.735}, "Sb": {"number": 0.439, "median_distance_angstrom": 2.932}, "Se": {"number": 2.402, "median_distance_angstrom": 2.648}}, "Se": {"Ge": {"number": 1.205, "median_distance_angstrom": 2.405}, "Sb": {"number": 0.943, "median_distance_angstrom": 2.648}}}, "spectrum": {"note": "Near and below the gap it includes the defect states that so fast a quench leaves.", "photon_energy_ev": [0.2, 0.7, 1.2, 1.7, 2.2, 2.7, 3.2, 3.7, 4.2], "epsilon_2": [0.0, 0.107, 1.637, 2.97, 5.752, 8.87, 10.888, 11.325, 11.367]}, "notes_on_the_results": {"remarks": ["Cell 3 gave no response to a field. The electrons didn't reach self-consistency.", "HSE06's highest filled and lowest empty levels at Γ, which may be a defect's, lie 1.26, 0.86, 0.82, 1.31 eV apart in the cells. It puts the six levels on each side of the gap 0.38 eV further apart, on average, than r²SCAN does.", "The cells' own indices are 3.149, 3.364, 3.293, 3.117, and those cells' mean density is 4.867 g/cm³."]}, "run_times": ["melt and quench on a learned NEP in LAMMPS, and an anneal on PET-MAD-S 1.6, 6 runs (100 atoms): 893 to 1,060 s each on 4 vCPUs (AMD EPYC).", "r²SCAN+rVV10 relaxation in VASP, 6 runs (100 atoms): 903 to 1,868 s each on 16 vCPUs (AMD EPYC, Intel Xeon).", "r²SCAN response to a field in VASP, 3 runs (100 atoms): 1,126 to 2,751 s each on 16 vCPUs (AMD EPYC, Intel Xeon).", "r²SCAN+rVV10 force constants in VASP, 3 runs (100 atoms): 481 to 722 s each on 16 vCPUs (AMD EPYC, Intel Xeon).", "r²SCAN+rVV10 elastic constants in VASP, 6 runs (100 atoms): 757 to 1,935 s each on 16 vCPUs (AMD EPYC, Intel Xeon).", "HSE06 levels in VASP, 4 runs (100 atoms): 138 to 238 s each on 16 vCPUs (AMD EPYC, Intel Xeon).", "r²SCAN optical spectrum in VASP, 4 runs (100 atoms): 367 to 634 s each on 16 vCPUs (AMD EPYC).", "r²SCAN response to a field in VASP, with no result: 4,478 s on 16 vCPUs (AMD EPYC)."]}